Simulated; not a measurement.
{"formula": "MgWB4", "space_group": "Immm", "property": "relaxed structure and formation energy", "method": {"name": "r²SCAN", "program": "dft", "known_error": "On alloys and other crystals with few anions or none in our tests, it missed measured formation enthalpies by 0.05 eV per atom and volumes by 1.5% on average. Its competing phases and elements may have used any of our builds. Put on one zero, their energies agreed within 0.13 meV per atom in nine of ten, but about one magnetic run in fifty ended in another state."}, "notes": ["A learned potential took the relaxation's first steps, and DFT finished it. No distortion of lower symmetry was looked for, except any that an order of spins or orbitals brings, so the crystal may be unstable against one.", "The values with spin–orbit coupling rest on a further run, with no atom moved. All the others leave it out.", "The hull is built from a list of measured and predicted phases of these elements, in the same method. Most of those were relaxed by a learned potential and then loosely by DFT, which in a few left the potential's cell as it was.", "In our tests the cohesive energies of 22 transition metals missed by 0.4 eV per atom on average, and a compound carries its elements' errors in proportion.", "The states at the Fermi level are averaged over about 0.1 eV.", "The formation energy is relative to hcp Mg, bcc W and α-rhombohedral B.", "Our list of phases has no other structure of this formula, so none was compared."], "structure": {"cell": {"a": 3.021, "b": 5.265, "c": 6.624}, "sites": [["Mg", "2a", 0, 0, 0], ["W", "2c", 0.5, 0.5, 0], ["B", "8l", 0, 0.3378, 0.253]], "relaxed_in": "r²SCAN", "before_relaxation": {"source": "a calculated one from the Open Quantum Materials Database", "space_group": "Immm", "cell": {"a": 3.026, "b": 5.277, "c": 6.641}, "sites": [["Mg", "2a", 0, 0, 0], ["W", "2c", 0.5, 0.5, 0], ["B", "8l", 0, 0.3375, 0.2531]]}}, "values": {"formation_energy_eV_per_atom": -0.293, "energy_above_hull_meV_per_atom": 14, "cohesive_energy_eV_per_atom": 6.03, "band_gap_eV": 0.0, "states_at_fermi_level_per_eV_per_atom": 0.19, "unenhanced_sommerfeld_coefficient_mJ_per_K2_per_mol_of_atoms": 0.45, "density_g_per_cm3": 7.93, "volume_Å3_per_atom": 8.78, "magnetic_order": "none", "formation_energy_with_spin_orbit_eV_per_atom": -0.283, "band_gap_with_spin_orbit_eV": 0.0, "states_at_fermi_level_with_spin_orbit_per_eV_per_atom": 0.17, "dimensions_of_bonding": 3, "is_polar": false, "nearest_neighbours_Å": {"B–B": 1.71, "Mg–B": 2.38, "W–B": 2.41}, "neighbours": {"Mg": "12 B (8 at 2.38 and 4 at 2.44 Å)", "W": "12 B (8 at 2.41 and 4 at 2.42 Å), 2 W at 3.02 Å and 4 Mg at 3.03 Å", "B": "3 B (1 at 1.71 and 2 at 1.77 Å), 3 Mg (2 at 2.38 and 1 at 2.44 Å) and 3 W (2 at 2.41 and 1 at 2.42 Å)"}, "shortest_distances_of_other_pairs_Å": {"Mg–Mg": 3.02}, "lowest_mixture_of_other_formulas": [{"formula": "Mg2WB6", "space_group": "P6/mmm", "share_of_atoms": 0.75, "formation_energy_eV_per_atom": -0.286, "structure_is_by_analogy": true}, {"formula": "WB2", "space_group": "P6_3/mmc", "share_of_atoms": 0.25, "formation_energy_eV_per_atom": -0.367, "structure_is_from": "our own calculations"}], "energy_above_that_mixture_meV_per_atom": 14}, "notes_on_the_results": {"notes": ["The relaxed crystal is itself among the listed phases, one from OQMD.", "No lower state came from starting with parallel or opposed spins.", "Its electrons could fill whole bands, but these overlap the next by at least 0.93 eV."]}, "run_times": {"relaxation_and_ground_state": ["The learned potential PET-MAD, first guess at the structure, which DFT may not use (6 atoms): 14 s on 4 vCPUs (AMD EPYC).", "r²SCAN single point, 7 runs: from 4 s (6 atoms, 576 k-points, light settings) to 13 s (12 atoms, 288 k-points, spin-polarised, light settings) on 4 vCPUs (AMD EPYC), summing to 54 s.", "r²SCAN single point, 3 runs (12 atoms, spin-polarised, light settings): from 6 s (288 k-points) to 8 s (384 k-points) on 16 vCPUs (AMD EPYC), summing to 22 s.", "r²SCAN relaxation (6 atoms, 720 k-points, 7 steps): 6 s on 4 vCPUs (AMD EPYC).", "r²SCAN relaxation (6 atoms, 1,728 k-points, 5 steps): 8 s on 16 vCPUs (AMD EPYC).", "r²SCAN single point with band energies (6 atoms, 864 k-points, bands at 645 k-points): 4 s on 16 vCPUs (AMD EPYC).", "r²SCAN single point with density of states (6 atoms, 360 k-points, 2,880-point k-mesh for the density of states): 11 s on 4 vCPUs (AMD EPYC).", "r²SCAN+SOC single point with density of states (6 atoms, 360 k-points, 2,880-point k-mesh for the density of states): 13 s on 16 vCPUs (AMD EPYC).", "Together these used 18 vCPU-minutes."]}}